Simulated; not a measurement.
{"formula": "Au6Ga2Sb", "space_group": "C2/m", "property": "Bader charges", "method": {"name": "r²SCAN, with Bader's analysis of the density", "program": "our DFT code", "known_error": "In our tests on over 100 crystals, our DFT code's and VASP's mean charges of an element differed by 0.01 e in the median, and by about 0.3 e at most, in perchlorates, where our DFT code's match a calculation with all the electrons."}, "notes": ["Sites are numbered by element in the order of the structure's list, and are given only where an element's atoms differ by 0.05 e or more.", "A Bader charge is not an oxidation state: in a salt it's usually smaller, and in an alloy it also counts how the atoms share the space.", "Our own script averages the atoms' charges, and gives any maximum of the density on a bond between two like atoms of a non-metal or metalloid to those atoms.", "Electrons between the atoms, as in an electride, count as an atom's unless the density has a maximum there.", "The values leave out spin–orbit coupling."], "values": {"mean_charges_e": {"Au": -0.34, "Ga": 0.75, "Sb": 0.53}, "charges_of_unlike_sites_e": {"Au1": -0.32, "Au2": -0.47, "Au3": -0.23}, "mean_basin_volumes_Å3": {"Au": 21.0, "Ga": 13.2, "Sb": 22.0}}, "structure": {"cell": {"a": 11.262, "b": 3.499, "c": 9.581, "beta": 112.48}, "sites": [["Au", "4i", 0.0701, 0, 0.6575], ["Au", "4i", 0.2057, 0, 0.2892], ["Au", "4i", 0.3453, 0, 0.0944], ["Ga", "4i", 0.381, 0, 0.5642], ["Sb", "2a", 0, 0, 0]], "relaxed_in": "r²SCAN", "starting_structure": "a calculated one from the Alexandria database"}, "ground_state": {"method": "r²SCAN", "program": "our DFT code", "energy_above_hull_meV_per_atom": 78, "magnetic_order": "none"}, "run_times": {"this_property": ["Our DFT code, r²SCAN single point with Bader charges (9 atoms, 540 k-points): 19 s on 16 vCPUs (AMD EPYC)."]}}